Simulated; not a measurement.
{"series": "Wet etching of In(OH)₂(H₂O)–NHIn(OH)₂(H₂O), with 3 further water molecules", "what_changes": "the etchant", "about": "These values are gathered from the members' own records, and the series may have further members that aren't given here. A pair of members is compared in the methods that have both. The methods disagree on it if two put it in opposite orders, each by more than any stated margin, and it's otherwise too close to tell if one is within that margin. Signs are counted likewise. A percentage is null where the mean size is within the margin. Agreement between methods doesn't show that they're right.", "quantities": [{"quantity": "the free-energy barrier at 25 °C, in kJ/mol, as the largest rise from the separate reactants, their complex or an intermediate", "methods_and_checks": ["Each cluster is a free molecule, whose name gives the bond that breaks after a dash, or as atoms 1 and 2 of its SMILES, and one step's rate isn't a film's etch rate. The functionals' values are def2-TZVPD single points by PySCF 2.15.1, in SMD water unless another continuum is named, on B3LYP-D4's structures, which a learned potential proposed, and with B3LYP-D4's vibrations. Any CCSD(T) is Psi4 1.11's DLPNO, with MP2's correction to the basis limit and ωB97M-V's solvation. The separate reactants are the cluster alone, and the etchant with its waters, each at 1 mol/L but for water, which is pure. Every method's barrier is along the path whose top is the lowest found by ωB97M-V, though it may start from a minimum beside that path, and every method's highest free energy is on that same path, which needn't be the lowest by the other methods. These calculations missed their check against measurements. ωB97M-V's barriers are 13 kJ/mol (17%) off on average for molecules in water, and order 49 of 53 clearly different pairs rightly, but its differences are about as far off as the measured ones are large. Against films' etch rates it's 27 kJ/mol (30%) off for Si, Ge and their compounds, and 44 (54%) too low for metals' oxides. It orders only 24 of 35 clear pairs of films rightly, and wrongly makes nitride faster than silica in dilute HF, and Ge slower than Si in H₂O₂.", "A metal starts with at most four neighbours here, fewer than it has in many solids, and so may react far more easily than its film. Its levels include its uptake of water, which is taken to be fast, so they aren't like for like with a nonmetal's. It can take up only the case's own few waters, which it shares with any second metal, so it may still have too few.", {"for": ["OH⁻", "H₃O⁺ (hydrolysis)"], "about": "Water's own path also runs in such a bath, so a barrier above water's doesn't mean that this etchant slows the step."}, {"for": ["HF with H₃O⁺", "HCl"], "about": "The etchant's parts start together, and the cost of bringing them together from a dilute bath is left out."}], "members": [{"member": "water", "note": "Hydrolysis. The cluster's form has NH₂(In)(In) and OH(In) in place of the named form's NH(In)(In) and OH₂(In), since none was found that is clearly lower by ωB97M-V.", "ωB97M-V": 56.3, "PBE0-D3(BJ)": 51.2, "r²SCAN-D4": 50.9, "LC-ωPBE-D3(BJ)": 56.9, "ωB97M-V in C-PCM": 55.2}, {"member": "OH⁻", "note": "Hydrolysis. The cluster's form has NH₂(In)(In) and OH(In) in place of the named form's NH(In)(In) and OH₂(In), since none was found that is clearly lower by ωB97M-V.", "ωB97M-V": 60.9, "PBE0-D3(BJ)": 62.0, "r²SCAN-D4": 56.3, "LC-ωPBE-D3(BJ)": 65.2, "ωB97M-V in C-PCM": 57.8}, {"member": "H₃O⁺ (hydrolysis)", "note": "Hydrolysis. The cluster's form has NH₂(In)(In) and OH(In) in place of the named form's NH(In)(In) and OH₂(In), since none was found that is clearly lower by ωB97M-V.", "ωB97M-V": 78.3, "PBE0-D3(BJ)": 82.3, "r²SCAN-D4": 75.3, "LC-ωPBE-D3(BJ)": 83.7, "ωB97M-V in C-PCM": 79.3}, {"member": "HF", "note": "Binding first. The cluster's form has NH₂(In)(In) and OH(In) in place of the named form's NH(In)(In) and OH₂(In), since none was found that is clearly lower by ωB97M-V.", "ωB97M-V": 58.1, "PBE0-D3(BJ)": 52.7, "r²SCAN-D4": 53.4, "LC-ωPBE-D3(BJ)": 58.8, "ωB97M-V in C-PCM": 58.7}, {"member": "F⁻", "note": "Binding first. The cluster's form has NH₂(In)(In) and OH(In) in place of the named form's NH(In)(In) and OH₂(In), since none was found that is clearly lower by ωB97M-V.", "ωB97M-V": 61.7, "PBE0-D3(BJ)": 67.2, "r²SCAN-D4": 60.8, "LC-ωPBE-D3(BJ)": 66.0, "ωB97M-V in C-PCM": 57.9}, {"member": "HF₂⁻", "note": "Binding first. The cluster's form has NH₂(In)(In) and OH(In) in place of the named form's NH(In)(In) and OH₂(In), since none was found that is clearly lower by ωB97M-V.", "ωB97M-V": 60.6, "PBE0-D3(BJ)": 62.8, "r²SCAN-D4": 56.7, "LC-ωPBE-D3(BJ)": 62.1, "ωB97M-V in C-PCM": 58.0}, {"member": "HF with H₃O⁺", "note": "Binding first. Its zero leaves out the coming together of HF and H₃O⁺ from a dilute bath, whose free energy is +21 kJ/mol by ωB97M-V at 1 mol/L, from three waters round each. The cluster's form has NH₂(In)(In) and OH(In) in place of the named form's NH(In)(In) and OH₂(In), since none was found that is clearly lower by ωB97M-V.", "ωB97M-V": 78.9, "PBE0-D3(BJ)": 65.7, "r²SCAN-D4": 73.2, "LC-ωPBE-D3(BJ)": 75.6, "ωB97M-V in C-PCM": 94.5}, {"member": "H₃PO₄", "note": "Binding first. The cluster's form has NH₂(In)(In) and OH(In) in place of the named form's NH(In)(In) and OH₂(In), since none was found that is clearly lower by ωB97M-V.", "ωB97M-V": 76.6, "PBE0-D3(BJ)": 72.5, "r²SCAN-D4": 73.8, "LC-ωPBE-D3(BJ)": 80.4, "ωB97M-V in C-PCM": 82.7}, {"member": "HCl", "note": "Binding first. Its zero leaves out the coming together of Cl⁻ and H₃O⁺ from a dilute bath, whose free energy is +22 kJ/mol by ωB97M-V at 1 mol/L, from three waters round each. The cluster's form has NH₂(In)(In) and OH(In) in place of the named form's NH(In)(In) and OH₂(In), since none was found that is clearly lower by ωB97M-V.", "ωB97M-V": 60.6, "PBE0-D3(BJ)": 54.9, "r²SCAN-D4": 54.7, "LC-ωPBE-D3(BJ)": 60.9, "ωB97M-V in C-PCM": 63.0}, {"member": "H₂O₂, keeping its O–O bond", "note": "Binding first. The cluster's form has NH₂(In)(In) and OH(In) in place of the named form's NH(In)(In) and OH₂(In), since none was found that is clearly lower by ωB97M-V.", "ωB97M-V": 59.7, "PBE0-D3(BJ)": 56.9, "r²SCAN-D4": 55.0, "LC-ωPBE-D3(BJ)": 63.5, "ωB97M-V in C-PCM": 59.2}], "agreement": {"margin": 4.0, "all methods": {"on_each_member's_sign": {"agree": 10, "disagree": 0}, "on_each_pair's_order": {"agree": 18, "disagree": 5, "too_close_to_tell": 22}}, "PBE0-D3(BJ) against ωB97M-V": {"on_each_member's_sign": {"agree": 10, "disagree": 0}, "on_each_pair's_order": {"agree": 21, "disagree": 0, "too_close_to_tell": 24}, "mean_difference": -2.35, "mean_absolute_difference_as_percent_of_the_mean_size": 7.5, "mean_absolute_difference_in_changes_between_members_as_percent_of_their_mean_size": 67.9}, "r²SCAN-D4 against ωB97M-V": {"on_each_member's_sign": {"agree": 10, "disagree": 0}, "on_each_pair's_order": {"agree": 24, "disagree": 0, "too_close_to_tell": 21}, "mean_difference": -4.16, "mean_absolute_difference_as_percent_of_the_mean_size": 6.4, "mean_absolute_difference_in_changes_between_members_as_percent_of_their_mean_size": 18.4}, "LC-ωPBE-D3(BJ) against ωB97M-V": {"on_each_member's_sign": {"agree": 10, "disagree": 0}, "on_each_pair's_order": {"agree": 24, "disagree": 0, "too_close_to_tell": 21}, "mean_difference": 2.14, "mean_absolute_difference_as_percent_of_the_mean_size": 4.3, "mean_absolute_difference_in_changes_between_members_as_percent_of_their_mean_size": 31.5}, "ωB97M-V in C-PCM against ωB97M-V": {"on_each_member's_sign": {"agree": 10, "disagree": 0}, "on_each_pair's_order": {"agree": 22, "disagree": 0, "too_close_to_tell": 23}, "mean_difference": 1.46, "mean_absolute_difference_as_percent_of_the_mean_size": 5.6, "mean_absolute_difference_in_changes_between_members_as_percent_of_their_mean_size": 62.7}}}, {"quantity": "the path's highest free energy above the separate reactants at 25 °C, in kJ/mol", "methods_and_checks": ["Each cluster is a free molecule, whose name gives the bond that breaks after a dash, or as atoms 1 and 2 of its SMILES, and one step's rate isn't a film's etch rate. The functionals' values are def2-TZVPD single points by PySCF 2.15.1, in SMD water unless another continuum is named, on B3LYP-D4's structures, which a learned potential proposed, and with B3LYP-D4's vibrations. Any CCSD(T) is Psi4 1.11's DLPNO, with MP2's correction to the basis limit and ωB97M-V's solvation. The separate reactants are the cluster alone, and the etchant with its waters, each at 1 mol/L but for water, which is pure. Every method's barrier is along the path whose top is the lowest found by ωB97M-V, though it may start from a minimum beside that path, and every method's highest free energy is on that same path, which needn't be the lowest by the other methods. These calculations missed their check against measurements. ωB97M-V's barriers are 13 kJ/mol (17%) off on average for molecules in water, and order 49 of 53 clearly different pairs rightly, but its differences are about as far off as the measured ones are large. Against films' etch rates it's 27 kJ/mol (30%) off for Si, Ge and their compounds, and 44 (54%) too low for metals' oxides. It orders only 24 of 35 clear pairs of films rightly, and wrongly makes nitride faster than silica in dilute HF, and Ge slower than Si in H₂O₂.", "A metal starts with at most four neighbours here, fewer than it has in many solids, and so may react far more easily than its film. Its levels include its uptake of water, which is taken to be fast, so they aren't like for like with a nonmetal's. It can take up only the case's own few waters, which it shares with any second metal, so it may still have too few.", {"for": ["OH⁻", "H₃O⁺ (hydrolysis)"], "about": "Water's own path also runs in such a bath, so a barrier above water's doesn't mean that this etchant slows the step."}, {"for": ["HF with H₃O⁺", "HCl"], "about": "The etchant's parts start together, and the cost of bringing them together from a dilute bath is left out."}], "members": [{"member": "water", "ωB97M-V": 20.9, "PBE0-D3(BJ)": 29.7, "r²SCAN-D4": 4.8, "LC-ωPBE-D3(BJ)": 30.4, "ωB97M-V in C-PCM": 1.4}, {"member": "OH⁻", "ωB97M-V": 3.5, "PBE0-D3(BJ)": 19.1, "r²SCAN-D4": -7.2, "LC-ωPBE-D3(BJ)": 19.5, "ωB97M-V in C-PCM": -25.0}, {"member": "H₃O⁺ (hydrolysis)", "ωB97M-V": -7.7, "PBE0-D3(BJ)": 11.2, "r²SCAN-D4": -15.6, "LC-ωPBE-D3(BJ)": 6.4, "ωB97M-V in C-PCM": -29.8}, {"member": "HF", "ωB97M-V": -10.5, "PBE0-D3(BJ)": -0.1, "r²SCAN-D4": -23.3, "LC-ωPBE-D3(BJ)": -3.0, "ωB97M-V in C-PCM": -33.1}, {"member": "F⁻", "ωB97M-V": 28.5, "PBE0-D3(BJ)": 41.6, "r²SCAN-D4": 15.3, "LC-ωPBE-D3(BJ)": 42.2, "ωB97M-V in C-PCM": -5.2}, {"member": "HF₂⁻", "ωB97M-V": 1.4, "PBE0-D3(BJ)": 16.0, "r²SCAN-D4": -13.7, "LC-ωPBE-D3(BJ)": 15.2, "ωB97M-V in C-PCM": -29.1}, {"member": "HF with H₃O⁺", "ωB97M-V": -59.2, "PBE0-D3(BJ)": -43.8, "r²SCAN-D4": -62.9, "LC-ωPBE-D3(BJ)": -48.0, "ωB97M-V in C-PCM": -74.2}, {"member": "H₃PO₄", "ωB97M-V": -36.4, "PBE0-D3(BJ)": -30.2, "r²SCAN-D4": -49.5, "LC-ωPBE-D3(BJ)": -30.0, "ωB97M-V in C-PCM": -44.5}, {"member": "HCl", "ωB97M-V": -52.9, "PBE0-D3(BJ)": -40.4, "r²SCAN-D4": -58.6, "LC-ωPBE-D3(BJ)": -43.5, "ωB97M-V in C-PCM": -79.9}, {"member": "H₂O₂, keeping its O–O bond", "ωB97M-V": 20.6, "PBE0-D3(BJ)": 28.9, "r²SCAN-D4": 0.8, "LC-ωPBE-D3(BJ)": 31.6, "ωB97M-V in C-PCM": 1.1}], "agreement": {"margin": 4.0, "all methods": {"on_each_member's_sign": {"agree": 3, "disagree": 4, "too_close_to_tell": 3}, "on_each_pair's_order": {"agree": 37, "disagree": 3, "too_close_to_tell": 5}}, "PBE0-D3(BJ) against ωB97M-V": {"on_each_member's_sign": {"agree": 6, "disagree": 1, "too_close_to_tell": 3}, "on_each_pair's_order": {"agree": 41, "disagree": 0, "too_close_to_tell": 4}, "mean_difference": 12.4, "mean_absolute_difference_as_percent_of_the_mean_size": 51.2, "mean_absolute_difference_in_changes_between_members_as_percent_of_their_mean_size": 12.9}, "r²SCAN-D4 against ωB97M-V": {"on_each_member's_sign": {"agree": 7, "disagree": 0, "too_close_to_tell": 3}, "on_each_pair's_order": {"agree": 41, "disagree": 0, "too_close_to_tell": 4}, "mean_difference": -11.8, "mean_absolute_difference_as_percent_of_the_mean_size": 48.9, "mean_absolute_difference_in_changes_between_members_as_percent_of_their_mean_size": 15.9}, "LC-ωPBE-D3(BJ) against ωB97M-V": {"on_each_member's_sign": {"agree": 6, "disagree": 1, "too_close_to_tell": 3}, "on_each_pair's_order": {"agree": 42, "disagree": 0, "too_close_to_tell": 3}, "mean_difference": 11.3, "mean_absolute_difference_as_percent_of_the_mean_size": 46.6, "mean_absolute_difference_in_changes_between_members_as_percent_of_their_mean_size": 10.2}, "ωB97M-V in C-PCM against ωB97M-V": {"on_each_member's_sign": {"agree": 5, "disagree": 1, "too_close_to_tell": 4}, "on_each_pair's_order": {"agree": 37, "disagree": 3, "too_close_to_tell": 5}, "mean_difference": -22.6, "mean_absolute_difference_as_percent_of_the_mean_size": 93.8, "mean_absolute_difference_in_changes_between_members_as_percent_of_their_mean_size": 24.8}}}, {"quantity": "the free energy of the whole reaction with the neutral reagent, between separate molecules with no explicit water at 25 °C, in kJ/mol", "methods_and_checks": ["Each cluster is a free molecule, whose name gives the bond that breaks after a dash, or as atoms 1 and 2 of its SMILES, and one step's rate isn't a film's etch rate. The functionals' values are def2-TZVPD single points by PySCF 2.15.1, in SMD water unless another continuum is named, on B3LYP-D4's structures, which a learned potential proposed, and with B3LYP-D4's vibrations. Any CCSD(T) is Psi4 1.11's DLPNO, with MP2's correction to the basis limit and ωB97M-V's solvation. The separate reactants are the cluster alone, and the etchant with its waters, each at 1 mol/L but for water, which is pure.", "Against eight measured equilibria, ωB97M-V's net reactions are 28 kJ/mol (109%) too favourable for the four in which HF replaces a borate's OH, and 6 (47%) off on average for the rest.", {"for": ["HF"], "about": "Against the NBS tables (Wagman et al., J. Phys. Chem. Ref. Data 11, Suppl. 2, 1982), ωB97M-V in SMD hydrates a lone HF 14 kJ/mol (43%) too weakly, and a water 4 kJ/mol (16%) too strongly, which by itself makes the side with HF too high."}], "members": [{"member": "water", "note": "The form of [OH][In]([OH])(<-[OH2])[NH][In]([OH])([OH])<-[OH2] that is used has NH₂(In)(In) and OH(In) in place of the named form's NH(In)(In) and OH₂(In), since none was found that is clearly lower by ωB97M-V. The form of [NH2][In]([OH])([OH])<-[OH2] that is used has NH₃(In) and OH(In) in place of the named form's NH₂(In) and OH₂(In), since none was found that is clearly lower by ωB97M-V.", "ωB97M-V": -6.6, "PBE0-D3(BJ)": -0.3, "r²SCAN-D4": -3.0, "LC-ωPBE-D3(BJ)": -5.6, "CCSD(T)": -7.6, "ωB97M-V in C-PCM": -0.1}, {"member": "HF", "note": "The form of [OH][In]([OH])(<-[OH2])[NH][In]([OH])([OH])<-[OH2] that is used has NH₂(In)(In) and OH(In) in place of the named form's NH(In)(In) and OH₂(In), since none was found that is clearly lower by ωB97M-V. The form of [NH2][In]([OH])([OH])<-[OH2] that is used has NH₃(In) and OH(In) in place of the named form's NH₂(In) and OH₂(In), since none was found that is clearly lower by ωB97M-V.", "ωB97M-V": -48.1, "PBE0-D3(BJ)": -40.7, "r²SCAN-D4": -46.2, "LC-ωPBE-D3(BJ)": -49.3, "CCSD(T)": -46.6, "ωB97M-V in C-PCM": -39.7}, {"member": "H₃PO₄", "note": "The form of [OH][In]([OH])(<-[OH2])[NH][In]([OH])([OH])<-[OH2] that is used has NH₂(In)(In) and OH(In) in place of the named form's NH(In)(In) and OH₂(In), since none was found that is clearly lower by ωB97M-V. The form of [NH2][In]([OH])([OH])<-[OH2] that is used has NH₃(In) and OH(In) in place of the named form's NH₂(In) and OH₂(In), since none was found that is clearly lower by ωB97M-V.", "ωB97M-V": -49.7, "PBE0-D3(BJ)": -46.3, "r²SCAN-D4": -48.0, "LC-ωPBE-D3(BJ)": -50.5, "CCSD(T)": -50.4, "ωB97M-V in C-PCM": -37.2}, {"member": "HCl", "note": "The form of [OH][In]([OH])(<-[OH2])[NH][In]([OH])([OH])<-[OH2] that is used has NH₂(In)(In) and OH(In) in place of the named form's NH(In)(In) and OH₂(In), since none was found that is clearly lower by ωB97M-V. The form of [NH2][In]([OH])([OH])<-[OH2] that is used has NH₃(In) and OH(In) in place of the named form's NH₂(In) and OH₂(In), since none was found that is clearly lower by ωB97M-V.", "ωB97M-V": -95.5, "PBE0-D3(BJ)": -93.4, "r²SCAN-D4": -92.3, "LC-ωPBE-D3(BJ)": -92.7, "CCSD(T)": -95.9, "ωB97M-V in C-PCM": -88.5}, {"member": "H₂O₂, keeping its O–O bond", "note": "The form of [OH][In]([OH])(<-[OH2])[NH][In]([OH])([OH])<-[OH2] that is used has NH₂(In)(In) and OH(In) in place of the named form's NH(In)(In) and OH₂(In), since none was found that is clearly lower by ωB97M-V. The form of [NH2][In]([OH])([OH])<-[OH2] that is used has NH₃(In) and OH(In) in place of the named form's NH₂(In) and OH₂(In), since none was found that is clearly lower by ωB97M-V.", "ωB97M-V": 7.1, "PBE0-D3(BJ)": 12.4, "r²SCAN-D4": 5.8, "LC-ωPBE-D3(BJ)": 10.5, "CCSD(T)": 6.7, "ωB97M-V in C-PCM": 13.7}], "agreement": {"margin": 4.0, "all methods": {"on_each_member's_sign": {"agree": 4, "disagree": 0, "too_close_to_tell": 1}, "on_each_pair's_order": {"agree": 9, "disagree": 0, "too_close_to_tell": 1}}, "PBE0-D3(BJ) against ωB97M-V": {"on_each_member's_sign": {"agree": 4, "disagree": 0, "too_close_to_tell": 1}, "on_each_pair's_order": {"agree": 9, "disagree": 0, "too_close_to_tell": 1}, "mean_difference": 4.9, "mean_absolute_difference_as_percent_of_the_mean_size": 11.8, "mean_absolute_difference_in_changes_between_members_as_percent_of_their_mean_size": 5.4}, "r²SCAN-D4 against ωB97M-V": {"on_each_member's_sign": {"agree": 4, "disagree": 0, "too_close_to_tell": 1}, "on_each_pair's_order": {"agree": 9, "disagree": 0, "too_close_to_tell": 1}, "mean_difference": 1.82, "mean_absolute_difference_as_percent_of_the_mean_size": 5.7, "mean_absolute_difference_in_changes_between_members_as_percent_of_their_mean_size": 4.6}, "LC-ωPBE-D3(BJ) against ωB97M-V": {"on_each_member's_sign": {"agree": 5, "disagree": 0}, "on_each_pair's_order": {"agree": 9, "disagree": 0, "too_close_to_tell": 1}, "mean_difference": 1.04, "mean_absolute_difference_as_percent_of_the_mean_size": 4.4, "mean_absolute_difference_in_changes_between_members_as_percent_of_their_mean_size": 5.2}, "CCSD(T) against ωB97M-V": {"on_each_member's_sign": {"agree": 5, "disagree": 0}, "on_each_pair's_order": {"agree": 9, "disagree": 0, "too_close_to_tell": 1}, "mean_difference": -0.2, "mean_absolute_difference_as_percent_of_the_mean_size": 1.9, "mean_absolute_difference_in_changes_between_members_as_percent_of_their_mean_size": 2.1}, "ωB97M-V in C-PCM against ωB97M-V": {"on_each_member's_sign": {"agree": 4, "disagree": 0, "too_close_to_tell": 1}, "on_each_pair's_order": {"agree": 9, "disagree": 0, "too_close_to_tell": 1}, "mean_difference": 8.2, "mean_absolute_difference_as_percent_of_the_mean_size": 19.8, "mean_absolute_difference_in_changes_between_members_as_percent_of_their_mean_size": 5.6}}}]}